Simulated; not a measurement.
{"formula": "Li2BiIrO6", "space_group": "R3", "property": "orbital make-up of the electronic states", "method": {"name": "r²SCAN, with Löwdin's projections of the states", "program": "our DFT code", "known_error": "In our tests on 61 crystals, our DFT code and VASP agreed within 0.05 eV on a centre and 1 point on a share nine times in ten, but another choice of orbitals often changes a share by 10 to 60% of itself, and typically moves a centre by 0.1 eV, or by 0.3 for an early metal's d and 0.7 for a metal's p."}, "notes": ["Our DFT code projects the states on free atoms' orbitals, made orthogonal by Löwdin's method, and our own script averages over energy, so counts and shares are approximate.", "A shell's centre is the mean energy of the middle 80% of its filled states, over all its element's atoms, and its marks are the means around their 10% and 90% points. Its count includes its share of the bonds, so a formally empty shell has one too.", "What a shell has below the lowest energy that is counted, as in the 2s bands of N, O and F, is left out, so its count can be short.", "Energies are from the valence-band top, and states are counted down to −12 eV, or −17 for Bi 6s. A shell may have gaps between its marks, so its centre is a mean and needn't be a level. Weight in a distant band can pull a mark far out, and the centre too.", "The shares of the highest filled and the lowest empty state are means over any states that are degenerate with them. Those within 0.3 eV can differ, since a flatter band nearby can outweigh that state.", "The rest of the states lies in shells that aren't named, such as most elements' outer s, or in no orbital, as between the atoms. Most metals' empty p shells aren't projected on, so their neighbours' counts and shares take in part of that weight.", "These states are calculated without spin–orbit coupling, which would split Bi 6p and Ir 5d, and could mix or swap the make-up of the band edges.", "The remaining notes are on the crystal's structure and ground state.", "The magnetic orders were compared without spin–orbit coupling, which is strong on Ir, and can change which is lowest.", "r²SCAN can choose the wrong magnetic order, or give one to a crystal that really has none."], "caution": "The crystal's structure or ground state is in some doubt; see the notes after the results.", "structure": {"cell": {"a": 5.206, "c": 13.912}, "sites": [["Li", "3a", 0, 0, 0], ["Li", "3a", 0, 0, 0.498], ["Bi", "3a", 0, 0, 0.2147], ["Ir", "3a", 0, 0, 0.7057], ["O", "9b", 0.0183, 0.3244, 0.7753], ["O", "9b", 0.0165, 0.7185, 0.616]], "relaxed_in": "r²SCAN", "starting_structure": "a calculated one from the Alexandria database"}, "values": {"filled_shells": {"Bi 6s": {"electrons_per_atom": 1.3, "centre_eV": -9.2, "lower_mark_eV": -10.7, "upper_mark_eV": -1.8}, "Bi 6p": {"electrons_per_atom": 1.2, "centre_eV": -5.2, "lower_mark_eV": -7.2, "upper_mark_eV": -2.2}, "Ir 5d": {"electrons_per_atom": 6.1, "centre_eV": -5.03, "lower_mark_eV": -7.1, "upper_mark_eV": -0.6}, "O 2p": {"electrons_per_atom": 4.9, "centre_eV": -3.49, "lower_mark_eV": -6.7, "upper_mark_eV": -1.4}}, "shares_within_0.3_eV_of_the_valence_band_top_percent": {"O 2p": 56, "Ir 5d": 32, "Bi 6s": 6, "Bi 6p": 1, "the rest": 4}, "shares_within_0.3_eV_of_the_conduction_band_bottom_percent": {"Ir 5d": 49, "O 2p": 43, "Bi 6p": 3, "Bi 6s": 1, "the rest": 4}, "shares_of_the_highest_filled_state_percent": {"O 2p": 57, "Ir 5d": 26, "Bi 6s": 11, "the rest": 7}, "shares_of_the_lowest_empty_state_percent": {"Ir 5d": 49, "O 2p": 41, "Bi 6p": 5, "Bi 6s": 1, "the rest": 4}, "other_spins_edge_below_the_valence_band_top_eV": 0.17, "other_spins_edge_above_the_conduction_band_bottom_eV": 0.11, "top_and_bottom_have_opposite_spins": false}, "ground_state": {"method": "r²SCAN", "program": "our DFT code", "energy_above_hull_meV_per_atom": 43, "magnetic_order": "ferromagnetic"}, "notes_on_the_results": {"notes": ["The remaining notes are on the crystal's structure and ground state.", "Without a U, the gap in r²SCAN of a compound with moments on an open d shell can be several times too narrow."]}, "run_times": {"this_property": ["Our DFT code, r²SCAN single point with density of states (10 atoms, 7×7×7 k-mesh, 13×13×13 k-mesh for the density of states, spin-polarised): 72 s on 16 vCPUs (Intel Xeon)."]}}